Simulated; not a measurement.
{"material": "amorphous SiO₂/largely crystalline HfO₂ with an oxide layer of Ag", "family": "dipole layers between amorphous silica and largely crystalline hafnia", "design": {"dopant": "Ag", "codopant": null, "share": 50}, "added_cations_1e14_per_cm2": {"Ag": 7.26}, "method": "Learned potentials made this structure. NEP89 quenched the two films, and PET-MAD relaxed them, and then, with every mass set to 25 u, melted the middle of the stack at 5000 K, held it at 3200 K for 4.5 ps, cooled it to 1400 K in 9 ps and then to 100 K, and relaxed it. r²SCAN at 500 eV (PAW, Γ point, dipole correction) then relaxed it for up to 12 steps, towards 0.12 eV/Å. Atoms tagged 0 stayed where the potentials put them, and those tagged 2 moved as one body. The undoped stacks' and crystalline oxides' values were calculated beforehand in the DFT code, with the same PAW files. A threshold shift is the vacuum step of a blank, which is the same stack with a layer of HfO₂, less this stack's.", "check_against_measurements": "This method missed its check: for six elements, differences between mean shifts were 0.32 V off, where 0.25 was allowed and predicting no change gives 0.44. That supports a large change's direction, and not its size. The other quantities are unchecked. No measured shift was compared for Ag.", "limits": "There is no silicon channel, gate metal or fixed charge, and the layer was put at the interface by hand. The potentials have no explicit long-range electrostatics. PET-MAD's energies favour large dipoles more than r²SCAN's do, so it probably exaggerates differences between layers. The slab's free faces can set its gap. The melt's height is fixed by an assumed volume for each oxide, which the added thickness mostly repeats.", "note": "This is one small glass. Its step scatters from glass to glass by 0.6 to 1.2 V, depending on the layer, so only the mean of many is a prediction. A state's shares are as the DFT code divides it among the atoms, and another division would give other shares.", "zero_of_the_shifts": "The blank only adds HfO₂ to HfO₂, which should shift nothing, yet its vacuum step lies 0.26 ± 0.05 V from that of the stack with no layer, for an unknown cause. So the zero of these shifts is unsure by about that much, and those from the blank were mostly more negative than the measured ones.", "threshold_shift_of_all_cells_V": {"mean": -0.943, "standard_error": 0.082, "cells": 121, "mean_from_the_stack_with_no_layer": -0.669}, "left_out_of_the_mean_because": "the gap was under 0.2 eV", "r2SCAN": {"vacuum_step_hafnia_less_silica_eV": -0.047, "slab_gap_eV": 0.13, "highest_filled_state_shares": {"O": 0.35, "Si": 0.01, "Hf": 0.02, "Ag": 0.62}, "lowest_empty_state_shares": {"O": 0.54, "Si": 0.01, "Hf": 0.02, "Ag": 0.43}, "threshold_shift_V": -1.477, "largest_force_left_eV_per_angstrom": 0.102, "dopants": {"Ag": {"effective_coordination_number": 2.99, "oxygen_bond_angstrom": 2.411, "share_of_its_oxygens_on_Si": 0.35, "share_of_its_oxygens_on_Hf": 0.65}}, "Si_O_Si_bridges": 46, "oxygens_on_one_Si": 4, "O_O_bonds": 0}, "structure_from_the_learned_potentials": {"cell_angstrom": [10.5, 10.5, 28.0], "elements": "O Si Si O O O Si O O O O Si O Si Si O Si Si O O O Si Si O O O O O O O O O Si O O O Si Si O O O Si O O O O Si O Si O Si O O O O Si O O Si Si O O Si Si O O Si O Si O O O Hf O O Hf O O Hf O O O Hf Hf Hf O O Hf O O Hf O O Hf O O O Hf O O O O O O Hf Hf O O O O O O O O O O O Hf Hf O O O O O O Hf Hf O O Hf O O Hf Hf Hf O O O O Hf O Hf Hf Hf Ag Ag Ag O O Ag Ag Ag Ag O Ag O", "tags": "110111100111101011111011101101111001010000000011000001100111110010010000122122112221122122111222111111122111211212221221112122122211222221111221111111111111", "positions_angstrom": [[1.508, 2.53, 9.407], [1.651, 7.938, 9.176], [0.545, 3.571, 8.67], [0.486, 2.689, 11.915], [0.032, 4.63, 9.798], [8.336, 3.136, 11.877], [4.601, 2.316, 11.355], [4.433, 6.752, 5.084], [5.133, 9.379, 5.58], [9.183, 9.516, 10.507], [4.85, 5.492, 9.324], [10.017, 6.075, 10.34], [9.321, 0.635, 12.518], [8.955, 9.348, 6.72], [4.902, 10.002, 12.156], [5.259, 4.156, 5.14], [9.667, 6.791, 13.353], [9.675, 9.573, 12.07], [0.401, 7.378, 9.983], [4.939, 1.774, 9.851], [4.625, 1.089, 12.393], [8.358, 6.497, 7.974], [2.156, 9.708, 11.483], [5.704, 3.335, 11.879], [3.14, 3.091, 11.418], [4.256, 7.725, 7.521], [6.877, 5.562, 12.036], [9.862, 5.984, 11.919], [6.817, 6.023, 7.897], [3.437, 9.269, 12.358], [0.782, 9.341, 12.204], [9.108, 8.33, 12.93], [5.724, 0.426, 9.348], [9.848, 2.943, 7.696], [9.446, 10.3, 7.934], [0.614, 6.764, 14.1], [4.066, 5.213, 5.518], [1.775, 2.302, 10.982], [5.896, 3.523, 7.55], [5.955, 1.586, 5.624], [10.474, 4.151, 5.407], [6.244, 3.152, 6.004], [1.408, 8.662, 7.757], [2.59, 8.597, 5.516], [10.284, 9.016, 5.795], [8.441, 7.936, 7.294], [7.074, 4.122, 11.42], [9.572, 1.534, 10.086], [6.064, 0.06, 6.238], [7.864, 3.404, 5.817], [1.165, 8.214, 6.224], [2.559, 4.74, 5.07], [1.379, 4.453, 7.573], [7.329, 0.555, 9.381], [2.145, 0.777, 11.21], [1.242, 4.994, 6.022], [0.971, 6.608, 6.053], [2.535, 6.594, 9.111], [9.484, 2.029, 11.648], [8.895, 0.203, 9.421], [5.355, 9.843, 10.558], [7.063, 4.096, 9.779], [9.262, 3.897, 6.482], [3.867, 6.323, 8.31], [2.373, 9.058, 10.04], [5.434, 0.229, 7.738], [4.122, 8.143, 5.923], [8.673, 6.459, 9.541], [6.134, 4.733, 8.611], [9.126, 5.378, 7.124], [7.634, 10.082, 6.081], [3.843, 5.244, 7.117], [3.843, 2.399, 17.563], [5.629, 7.79, 21.113], [5.628, 0.014, 20.92], [0.433, 2.432, 17.643], [9.128, 7.79, 21.112], [7.38, 5.304, 22.875], [0.349, 7.744, 17.748], [0.424, 3.871, 19.104], [9.131, 0.013, 20.92], [0.378, 2.863, 22.925], [9.128, 4.011, 22.502], [9.135, 4.965, 18.724], [5.55, 9.547, 15.506], [3.878, 5.304, 22.875], [9.126, 2.539, 21.112], [3.768, 7.734, 17.591], [3.878, 8.113, 22.927], [7.378, 2.862, 22.93], [9.103, 10.386, 18.758], [0.412, 1.189, 19.301], [7.406, 3.96, 18.686], [9.13, 9.26, 22.503], [0.379, 8.112, 22.926], [0.379, 0.055, 22.877], [9.228, 8.91, 17.281], [2.172, 5.01, 18.772], [4.037, 8.347, 15.545], [7.117, 8.406, 15.568], [7.356, 6.429, 19.247], [3.819, 9.183, 19.056], [0.353, 9.175, 19.174], [0.377, 5.305, 22.875], [2.129, 4.01, 22.501], [7.474, 7.746, 17.537], [3.863, 6.415, 19.223], [5.804, 9.525, 13.378], [7.378, 0.053, 22.877], [3.971, 1.214, 19.232], [5.659, 6.317, 17.19], [9.13, 5.264, 20.917], [5.237, 0.725, 16.836], [2.129, 0.013, 20.92], [5.629, 5.264, 20.919], [5.629, 2.539, 21.114], [7.304, 1.105, 19.268], [5.629, 4.011, 22.502], [7.378, 6.675, 21.401], [9.141, 6.436, 17.327], [2.127, 1.15, 17.296], [7.42, 9.16, 18.997], [2.129, 2.539, 21.112], [9.343, 1.208, 17.265], [3.879, 2.863, 22.928], [3.878, 1.424, 21.403], [5.697, 4.999, 18.717], [7.379, 8.112, 22.929], [2.128, 5.264, 20.918], [2.129, 9.26, 22.502], [0.405, 6.417, 19.278], [5.335, 3.619, 16.819], [0.378, 6.674, 21.4], [5.629, 9.261, 22.503], [0.377, 1.424, 21.402], [2.128, 7.791, 21.11], [3.878, 0.054, 22.878], [3.937, 3.872, 19.0], [2.197, 3.624, 17.16], [2.093, 10.273, 18.8], [9.638, 3.86, 16.921], [7.378, 1.425, 21.403], [3.878, 6.675, 21.401], [5.667, 10.348, 18.819], [0.084, 5.196, 15.552], [6.71, 7.188, 13.648], [4.693, 5.506, 12.76], [5.599, 8.8, 17.47], [2.018, 8.856, 17.307], [2.895, 7.113, 14.189], [7.369, 2.323, 17.06], [4.16, 4.888, 15.376], [2.074, 4.724, 13.372], [8.627, 6.026, 14.293], [7.129, 5.048, 15.655], [2.089, 6.374, 17.266]]}, "structure_after_r2SCAN": {"cell_angstrom": [10.5, 10.5, 28.0], "elements": "O Si Si O O O Si O O O O Si O Si Si O Si Si O O O Si Si O O O O O O O O O Si O O O Si Si O O O Si O O O O Si O Si O Si O O O O Si O O Si Si O O Si Si O O Si O Si O O O Hf O O Hf O O Hf O O O Hf Hf Hf O O Hf O O Hf O O Hf O O O Hf O O O O O O Hf Hf O O O O O O O O O O O Hf Hf O O O O O O Hf Hf O O Hf O O Hf Hf Hf O O O O Hf O Hf Hf Hf Ag Ag Ag O O Ag Ag Ag Ag O Ag O", "tags": "110111100111101011111011101101111001010000000011000001100111110010010000122122112221122122111222111111122111211212221221112122122211222221111221111111111111", "positions_angstrom": [[1.546, 2.555, 9.388], [1.67, 7.941, 9.165], [0.545, 3.571, 8.67], [0.551, 2.674, 11.898], [0.033, 4.631, 9.794], [8.403, 3.144, 11.86], [4.67, 2.36, 11.331], [4.433, 6.752, 5.084], [5.133, 9.379, 5.58], [9.196, 9.552, 10.486], [4.855, 5.495, 9.33], [10.045, 6.092, 10.317], [9.362, 0.662, 12.507], [8.955, 9.348, 6.72], [4.96, 10.025, 12.043], [5.259, 4.156, 5.14], [9.831, 6.913, 13.294], [9.712, 9.616, 12.035], [0.373, 7.405, 9.89], [5.002, 1.847, 9.819], [4.704, 1.11, 12.337], [8.358, 6.497, 7.974], [2.207, 9.728, 11.459], [5.769, 3.381, 11.874], [3.2, 3.102, 11.386], [4.256, 7.725, 7.521], [7.07, 5.588, 11.96], [10.063, 6.062, 11.911], [6.817, 6.023, 7.897], [3.503, 9.315, 12.33], [0.819, 9.378, 12.161], [9.137, 8.362, 12.868], [5.752, 0.485, 9.312], [9.848, 2.943, 7.696], [9.446, 10.3, 7.934], [0.697, 7.09, 14.153], [4.066, 5.213, 5.518], [1.835, 2.315, 10.956], [5.896, 3.523, 7.55], [5.955, 1.586, 5.624], [10.474, 4.151, 5.407], [6.244, 3.152, 6.004], [1.408, 8.662, 7.757], [2.59, 8.597, 5.516], [10.284, 9.016, 5.795], [8.441, 7.936, 7.294], [7.154, 4.119, 11.386], [9.616, 1.557, 10.061], [6.064, 0.06, 6.238], [7.864, 3.404, 5.817], [1.165, 8.214, 6.224], [2.559, 4.74, 5.07], [1.379, 4.453, 7.573], [7.353, 0.614, 9.362], [2.215, 0.788, 11.144], [1.242, 4.994, 6.022], [0.971, 6.608, 6.053], [2.537, 6.583, 9.111], [9.551, 2.04, 11.628], [8.912, 0.237, 9.408], [5.334, 9.868, 10.442], [7.082, 4.081, 9.752], [9.262, 3.897, 6.482], [3.867, 6.323, 8.31], [2.414, 9.032, 10.039], [5.434, 0.229, 7.738], [4.122, 8.143, 5.923], [8.671, 6.436, 9.546], [6.134, 4.733, 8.611], [9.126, 5.378, 7.124], [7.634, 10.082, 6.081], [3.843, 5.244, 7.117], [4.174, 2.462, 17.182], [5.941, 7.894, 20.743], [5.94, 0.118, 20.549], [0.772, 2.501, 17.258], [9.44, 7.894, 20.741], [7.692, 5.408, 22.504], [0.664, 7.846, 17.385], [0.704, 3.971, 18.656], [9.443, 0.117, 20.55], [0.69, 2.967, 22.554], [9.44, 4.115, 22.131], [9.431, 5.073, 18.435], [5.826, 9.585, 15.194], [4.189, 5.409, 22.504], [9.438, 2.644, 20.741], [4.07, 7.816, 17.256], [4.19, 8.217, 22.556], [7.69, 2.966, 22.56], [9.407, 10.44, 18.415], [0.714, 1.287, 18.898], [7.752, 4.04, 18.418], [9.442, 9.364, 22.133], [0.691, 8.216, 22.556], [0.691, 0.159, 22.507], [9.52, 8.99, 16.913], [2.482, 5.107, 18.402], [4.296, 8.438, 15.235], [7.376, 8.369, 15.214], [7.662, 6.519, 18.86], [4.13, 9.27, 18.703], [0.653, 9.27, 18.811], [0.689, 5.409, 22.504], [2.441, 4.114, 22.131], [7.787, 7.812, 17.197], [4.144, 6.489, 18.861], [6.012, 9.538, 13.12], [7.69, 0.157, 22.507], [4.28, 1.306, 18.847], [5.88, 6.353, 16.848], [9.442, 5.368, 20.547], [5.516, 0.777, 16.488], [2.441, 0.117, 20.55], [5.941, 5.368, 20.548], [5.941, 2.643, 20.744], [7.614, 1.188, 18.855], [5.941, 4.115, 22.131], [7.69, 6.779, 21.031], [9.478, 6.481, 16.983], [2.445, 1.231, 16.919], [7.744, 9.233, 18.659], [2.441, 2.643, 20.742], [9.633, 1.282, 16.862], [4.19, 2.967, 22.557], [4.19, 1.528, 21.032], [6.015, 5.057, 18.386], [7.691, 8.216, 22.558], [2.44, 5.368, 20.548], [2.441, 9.364, 22.132], [0.728, 6.51, 18.912], [5.841, 3.589, 16.554], [0.69, 6.778, 21.03], [5.941, 9.365, 22.133], [0.689, 1.528, 21.031], [2.44, 7.895, 20.74], [4.19, 0.158, 22.508], [4.247, 3.955, 18.579], [2.498, 3.707, 16.762], [2.405, 10.363, 18.444], [9.878, 3.858, 16.428], [7.69, 1.529, 21.033], [4.19, 6.779, 21.03], [5.961, 10.402, 18.477], [0.374, 5.331, 15.342], [6.877, 6.956, 13.655], [4.729, 5.713, 12.386], [5.931, 8.847, 17.153], [2.322, 8.948, 16.967], [2.999, 7.117, 13.952], [7.773, 2.334, 16.794], [4.757, 5.248, 15.1], [2.574, 4.501, 13.592], [8.887, 5.981, 14.233], [7.507, 4.593, 15.257], [2.362, 6.451, 16.887]]}, "run_times": ["melt and quench of 2 cells with the learned potential PET-MAD, 64 runs (156 atoms): 2,082 to 5,046 s each on 4 vCPUs (AMD EPYC, Intel Xeon).", "r²SCAN relaxation, 124 runs (156 atoms): 103 to 966 s each on 16 vCPUs (AMD EPYC, Intel Xeon).", "HSE06 single point, 4 runs (156 atoms): 426 to 676 s each on 16 vCPUs (AMD EPYC, Intel Xeon)."]}